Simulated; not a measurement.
{"formula": "ZrRuRhZn", "space_group": "Pmmm", "property": "electric field gradients and quadrupole couplings", "method": {"name": "r²SCAN", "program": "dft", "known_error": "In our tests on 74 crystals, 83 quadrupole couplings of various elements lay typically 10% from the measured ones, and within 25% four times in five, though small ones can be far off."}, "notes": ["The gradients are for atoms at rest. Vzz is the tensor's principal value of largest size. A coupling is the size of eQVzz/h, for the isotope's tabulated quadrupole moment Q (Stone, IAEA, INDC(NDS)-0833, 2021)."], "caution": "Some of these results are doubtful; see the notes after them.", "values": {"sites": {"Zr": {"Vzz_1e21_V_per_m2": 0.89, "asymmetry": 0.77, "isotope": "91Zr", "quadrupole_coupling_size_MHz": 3.8, "highest_NQR_line_MHz": 1.04}, "Ru": {"Vzz_1e21_V_per_m2": -8.87, "asymmetry": 0.15, "isotope": "101Ru", "quadrupole_coupling_size_MHz": 98.7, "highest_NQR_line_MHz": 29.5}, "Rh": {"Vzz_1e21_V_per_m2": -8.46, "asymmetry": 0.15}, "Zn": {"Vzz_1e21_V_per_m2": 1.06, "asymmetry": 0.78, "Vzz_axis": "along b", "isotope": "67Zn", "quadrupole_coupling_size_MHz": 3.14, "highest_NQR_line_MHz": 0.86}}}, "structure": {"cell": {"a": 3.351, "b": 4.249, "c": 4.268}, "sites": [["Zr", "1a", 0, 0, 0], ["Ru", "1f", 0.5, 0.5, 0], ["Rh", "1d", 0.5, 0, 0.5], ["Zn", "1g", 0, 0.5, 0.5]], "relaxed_in": "r²SCAN", "starting_structure": "a calculated one from the Alexandria database"}, "ground_state": {"method": "r²SCAN", "program": "dft", "energy_above_hull_meV_per_atom": 34, "magnetic_order": "none"}, "notes_on_the_results": {"notes": ["At Zr, Ru and Rh, a coarser mesh of k-points may change the gradient by up to a quarter, or by 0.04 × 10²¹ V/m² where it is small."]}, "run_times": {"this_property": ["r²SCAN single point with electric field gradients, 2 runs (4 atoms): 14 s (6,272 k-points) and 31 s (16,416 k-points) on 16 vCPUs (AMD EPYC)."]}}